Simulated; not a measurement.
{"formula": "Ba3Rh4Ge4", "space_group": "I-43m", "property": "vacancy", "of": {"defect": "Ge vacancy", "charge": 0}, "method": {"name": "r²SCAN supercell, relaxed in a fixed cell", "program": "dft", "known_error": "In 25 pure metals the vacancy's energy was 0.3 eV from the measured one on average and up to 1.1 eV off; no alloy or metallic compound was checked, and of magnetic compounds only two oxides, whose O vacancies were 0.3 and 0.9 eV too high."}, "notes": ["It is in a supercell of 55 atoms that repeats every 11.1 Å.", "In the compound the chemical potential of Ge is at most its element's, and wherever it is lower, the vacancy costs less by as much."], "caution": "Some of these results are doubtful; see the notes after them.", "structure": {"cell": {"a": 7.877}, "sites": [["Ba", "6b", 0, 0.5, 0.5], ["Rh", "8c", 0.1302, 0.1302, 0.1302], ["Ge", "8c", 0.3145, 0.3145, 0.3145]], "relaxed_in": "r²SCAN", "starting_structure": "a calculated one from the Alexandria database"}, "values": {"formation_energy_with_its_atom_put_in_its_element_eV": 1.89, "the_same_with_no_atom_moved_eV": 3.12, "element_as": "Ge (space group Fd-3m)", "change_of_net_moment_muB": 0.0}, "ground_state": {"method": "r²SCAN", "program": "dft", "energy_above_hull_meV_per_atom": 98, "magnetic_order": "none"}, "notes_on_the_results": {"notes": ["Relaxing moves the nearest atoms: 4 Rh by 0.28 Å outwards on average. One further Ba atom moves by 0.6 Å.", "One Ba lies 7.8 Å away, about as far as the supercell reaches, yet its bond to one Ge, which is 5.8 Å from the defect, goes from 3.80 to 3.90 Å. So the distortion may be that of the defect and its copies together, and a lone one's may differ. A learned potential (PET-OMat) gave DFT its first guess, and found no other low minimum by pushing the atoms around this vacancy. From the undistorted crystal, DFT reached the same energy."]}, "run_times": {"this_property": ["The learned potential PET-OMat, relaxations of a supercell with a vacancy (54 atoms, 1 defect position): 29 s on 16 vCPUs (AMD EPYC).", "r²SCAN relaxation in a fixed cell, 3 runs (16 k-points): from 53 s (54 atoms, 5 steps) to 90 s (55 atoms, 4 steps) on 16 vCPUs, summing to 3.5 min.", "r²SCAN single point, 6 runs (54 atoms): from 33 s (16 k-points) to 5.0 min (128 k-points) on 16 vCPUs, summing to 16 min.", "r²SCAN single point, 2 runs (11 atoms): 23 s (80 k-points) and 95 s (640 k-points) on 4 vCPUs (Intel Xeon).", "Together these used 5.3 vCPU-hours.", "Its runs, timed or not, include those on the perfect crystal, but not any shared ones behind its element's energy."]}}